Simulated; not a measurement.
{"reaction": "Ta(NtBu)(NEtMe)3 + H2 → Ta(NtBu)H(NEtMe)2 + HNEtMe", "what": "Exchange of NEtMe in (tert-butylimido)tris(ethylmethylamido)tantalum (TBTEMT) with H2, in the gas", "ligands": {"NtBu": "tert-butylimido", "NEtMe": "ethylmethylamido"}, "about": "Each species is calculated as one uncharged molecule in vacuum, in its lowest form found, whatever its form in a real solid, liquid or vapour. Molecules are chosen to fill series, and some have never been made.", "series": ["Exchange of X in Ta(NtBu)X3 with H2, in the gas", "Exchange of NEtMe in Ta(NtBu)(NEtMe)3 with a co-reactant, in the gas"], "method": {"program": "The DFT code, in Gaussian basis sets, with all electrons and scalar relativity (X2C).", "structures": "Shapes, conformers and spins were searched with the learned potential OrbMol-v2. The lowest few of each spin were then relaxed in PBE0-D3(BJ), which also gave the harmonic vibrations. That used x2c-TZVPPall on C and H, and the energies' basis on other atoms.", "energies": "Single points on those structures, each with a search for lower electronic states, in x2c-TZVPPall (quadruple zeta from K on) with added diffuse functions, and with no counterpoise correction. Open shells are unrestricted, and so is a singlet where that lowers it. Each species has the spin that is lowest in ωB97M-V, which is the main method. ωB97M(2) is a double hybrid.", "thermal_terms": "An ideal gas at 1 bar, of rigid rotors with PBE0-D3(BJ)'s unscaled harmonic vibrations. The entropy of modes under about 100 cm⁻¹ is damped by Grimme's formula. Only one conformer counts, so entropies and free energies of floppy molecules are rough. All the methods share these terms, and the spin–orbit shift.", "charges_and_bond_orders": "Intrinsic charges and spin populations come from the DFT code's own form of intrinsic atomic orbitals, and bond orders are Wiberg–Mayer indices in similar orbitals.", "spin_orbit_coupling": "Its shift is that of self-consistent two-component PBE0, in a triple-zeta basis with spin–orbit core potentials on heavy atoms. A light degenerate radical has its first-order lowering instead, and a free F, Cl or Br atom has its hydride's shift plus that lowering (an atom's from the DFT code's built-in PBE atom)."}, "check_against_measurements": "This reaction counts as unchecked, as the check had too few cases like it. On 30 measured exchange enthalpies (nearly all the mean, per ligand, of replacing all of a centre's halides, methyls or hydrides with HF or water), ωB97M-V is off by a mean of 5 kJ/mol (11%), and passes the marks that were set beforehand.", "check_of_the_search": "Of 139 random reactions that were searched again, with 2.5 times the effort and other random starts, 0 of 263 species and 2 of 32 saddles came out over 4 kJ/mol lower. The largest fall in a barrier was 41 kJ/mol (13%). The reaction enthalpies moved by a mean of 0.1 kJ/mol (0.04%). That leaves out 1 whose repeat hadn't ended.", "products_less_reactants": {"enthalpy_at_298_K_kJ_per_mol": {"ωB97M-V": 78.1, "PBE0-D3(BJ)": 76.8, "r²SCAN-D4": 84.7, "ωB97M(2)": 82.5}, "agreement": "The 4 values agree on its sign. They span 8 kJ/mol, or 10% of ωB97M-V's.", "its_parts_kJ_per_mol": {"ωB97M-V electronic energy": 65.4, "spin–orbit shift": -0.3, "PBE0-D3(BJ) zero-point energy": 20.1, "heating to 298 K": -7.2}, "PBE0-D3(BJ)_entropy_at_298_K_J_per_mol_K": 76, "ωB97M-V_Gibbs_energy_at_1_bar_kJ_per_mol": {"298 K": 55, "500 K": 38, "700 K": 23}, "D3(BJ)_dispersion's_part_of_PBE0's_value_kJ_per_mol": 26.7}, "barrier": {"path": "One step, in the reactant's spin, in which one molecule of the co-reactant binds to the centre, and passes a hydrogen to the leaving ligand's donor atom. No other mechanism was searched, and one may be faster.", "search": "It's the lowest found in 48 tries with the learned potential OrbMol-v2, refined in PBE0-D3(BJ). Only the potential's own saddle, which lies close by, was followed downhill to both sides.", "check_against_measurements": "This kind of step is unchecked, as the check had no such case. A check on 9 measured activation energies (of β-hydride elimination from alkyls of B, Al and Ga, and of the decay of SiH4, Si2H6 and GeH4) missed its marks, as only 5 gave a saddle in PBE0. With ωB97M-V added for such saddles, 9 of the same cases give one, and ωB97M-V is off by a mean of 10 kJ/mol (6.3%), and most on Si2H6, whose saddle lies under its products. Its changes between like molecules are 83% off, and too few are clear for a verdict.", "from_the_separate_reactants_to_the_saddle_without_tunnelling": {"enthalpy_at_298_K_kJ_per_mol": {"ωB97M-V": 104.9, "PBE0-D3(BJ)": 91.3, "r²SCAN-D4": 93.6, "ωB97M(2)": 102.2}, "agreement": "The 4 values agree on its sign. They span 14 kJ/mol, or 13% of ωB97M-V's.", "its_parts_kJ_per_mol": {"ωB97M-V electronic energy": 100.2, "spin–orbit shift": 0.4, "PBE0-D3(BJ) zero-point energy": 12.1, "heating to 298 K": -7.8}, "PBE0-D3(BJ)_entropy_at_298_K_J_per_mol_K": -124, "ωB97M-V_Gibbs_energy_at_1_bar_kJ_per_mol": {"298 K": 142, "500 K": 168, "700 K": 195}, "D3(BJ)_dispersion's_part_of_PBE0's_value_kJ_per_mol": -7.3}, "saddle_in_PBE0-D3(BJ)": {"imaginary_wavenumber_cm⁻¹": 1076, "breaking": [{"bond": "H–H", "length_Å": 0.978, "order": 0.48}, {"bond": "Ta–N", "length_Å": 2.135, "order": 0.61}], "forming": [{"bond": "N–H", "length_Å": 1.382, "order": 0.32}, {"bond": "Ta–H", "length_Å": 2.058, "order": 0.24}], "moving_hydrogen's_intrinsic_charge_e": 0.17, "centre's_intrinsic_charge_e": 1.32, "atoms_Å": "Ta 0.000 0.000 0.000; C 2.177 -2.545 1.788; C 2.683 -1.497 0.797; C 3.638 -0.536 1.505; C 3.412 -2.185 -0.357; N 1.578 -0.759 0.269; H 3.004 -3.130 2.199; H 1.480 -3.223 1.294; H 1.650 -2.059 2.612; H 4.493 -1.076 1.919; H 3.125 -0.024 2.321; H 4.011 0.215 0.807; H 4.267 -2.759 0.008; H 2.735 -2.864 -0.878; H 3.772 -1.443 -1.072; C 1.770 3.016 2.116; C 1.552 2.607 0.667; N 0.299 1.919 0.429; C -0.851 2.796 0.494; H 0.993 3.693 2.474; H 1.780 2.136 2.762; H 2.729 3.527 2.227; H 2.363 1.949 0.357; H 1.602 3.501 0.027; H -0.764 3.621 -0.225; H -1.769 2.248 0.267; H -0.986 3.234 1.490; C -2.127 -2.739 1.891; C -2.482 -1.350 1.382; N -1.385 -0.402 1.422; C -1.136 0.065 2.772; H -1.767 -2.713 2.920; H -2.998 -3.398 1.859; H -1.342 -3.174 1.269; H -2.844 -1.434 0.356; H -3.317 -0.946 1.974; H -0.807 -0.736 3.446; H -0.360 0.832 2.777; H -2.044 0.506 3.206; C 1.798 1.273 -3.079; C 0.992 -0.013 -3.013; N -0.154 0.055 -2.129; C -1.301 0.760 -2.649; H 2.637 1.166 -3.771; H 1.189 2.112 -3.422; H 2.195 1.523 -2.094; H 0.647 -0.284 -4.021; H 1.634 -0.823 -2.660; H -2.180 0.543 -2.028; H -1.171 1.848 -2.657; H -1.538 0.436 -3.671; H -0.991 -1.614 -0.806; H -0.654 -1.105 -1.570"}}, "rates": {"method": "Transition-state theory for this one path, with no tunnelling or recrossing, for a free precursor molecule in 100 Pa of the co-reactant. It's capped where the step or its reverse would outrun the collisions of hard spheres 5 Å across. It's the forward rate alone, in the high-pressure limit, so a small molecule at a reactor's pressure can be far slower, and a surface far faster. The rates aren't checked against measurements, and an error of 10 kJ/mol changes one 8-fold at 300 °C. The methods share their entropies, whose error can be tenfold too, and isn't in the spread.", "200 °C": {"log10_of_the_rate_per_s": {"ωB97M-V": -8.2, "PBE0-D3(BJ)": -6.7, "r²SCAN-D4": -6.9, "ωB97M(2)": -7.9}, "spread_across_methods_in_powers_of_ten": 1.5, "in_ωB97M-V": {"set_by": "the saddle", "ΔH_kJ_per_mol": 102, "log10_of_the_prefactor_of_exp(−ΔH/RT)_per_s": 3.1}}, "300 °C": {"log10_of_the_rate_per_s": {"ωB97M-V": -6.1, "PBE0-D3(BJ)": -4.9, "r²SCAN-D4": -5.1, "ωB97M(2)": -5.9}, "spread_across_methods_in_powers_of_ten": 1.2, "in_ωB97M-V": {"set_by": "the saddle", "ΔH_kJ_per_mol": 101, "log10_of_the_prefactor_of_exp(−ΔH/RT)_per_s": 3.1}}, "400 °C": {"log10_of_the_rate_per_s": {"ωB97M-V": -4.7, "PBE0-D3(BJ)": -3.6, "r²SCAN-D4": -3.8, "ωB97M(2)": -4.5}, "spread_across_methods_in_powers_of_ten": 1.1, "in_ωB97M-V": {"set_by": "the saddle", "ΔH_kJ_per_mol": 100, "log10_of_the_prefactor_of_exp(−ΔH/RT)_per_s": 3.1}}}, "species": [{"species": "Ta(NtBu)(NEtMe)3", "name": "(tert-butylimido)tris(ethylmethylamido)tantalum (TBTEMT)", "formula": "C13H33N4Ta", "spin": "singlet", "starts_relaxed": {"by the learned potential": 56, "by DFT, until clearly higher": 2}, "in_PBE0-D3(BJ)": {"bonds_to_the_centre": [{"ligand": "NtBu", "count": 1, "distances_Å": {"Ta–N": 1.775}, "bond_order": 2.0, "relaxed_force_constant_N_per_m": 711, "ligand's_intrinsic_charge_e": -0.44}, {"ligand": "NEtMe", "count": 1, "distances_Å": {"Ta–N": 2.015}, "bond_order": 0.87, "relaxed_force_constant_N_per_m": 311, "ligand's_intrinsic_charge_e": -0.36}, {"ligand": "NEtMe", "count": 1, "distances_Å": {"Ta–N": 1.978}, "bond_order": 1.0, "relaxed_force_constant_N_per_m": 348, "ligand's_intrinsic_charge_e": -0.27}, {"ligand": "NEtMe", "count": 1, "distances_Å": {"Ta–N": 1.993}, "bond_order": 0.94, "relaxed_force_constant_N_per_m": 338, "ligand's_intrinsic_charge_e": -0.32}], "angles_degrees": {"N–Ta–N": [107, 109, 110, 114]}, "centre's_charge_e": {"intrinsic": 1.39, "Bader": 2.55}, "dipole_moment_D": 1.58, "highest_filled_level_eV": -5.77, "orbital_gap_eV": 5.49, "zero_point_energy_kJ_per_mol": 1199.7, "entropy_at_298_K_J_per_mol_K": 725, "strongest_harmonic_infrared_bands_[cm⁻¹,km/mol]": [[1341, 380], [2976, 350], [2991, 112], [3049, 114], [3127, 244]], "atoms_Å": "Ta 0.000 0.000 0.000; C 2.880 -2.605 1.153; C 2.909 -1.216 0.513; C 3.595 -0.231 1.460; C 3.679 -1.281 -0.806; N 1.569 -0.789 0.261; H 3.892 -2.972 1.338; H 2.365 -3.311 0.500; H 2.347 -2.570 2.106; H 4.617 -0.546 1.684; H 3.039 -0.162 2.397; H 3.630 0.764 1.013; H 4.707 -1.614 -0.642; H 3.196 -1.977 -1.494; H 3.707 -0.299 -1.280; C 1.753 2.614 -0.994; C 0.924 2.952 0.227; N -0.049 1.935 0.562; C -0.935 2.397 1.608; H 2.304 1.681 -0.850; H 1.122 2.498 -1.877; H 2.480 3.404 -1.192; H 0.396 3.901 0.048; H 1.589 3.136 1.086; H -1.499 3.284 1.287; H -1.652 1.624 1.889; H -0.381 2.675 2.516; C -3.386 -1.788 -0.162; C -2.722 -0.724 0.698; N -1.342 -1.005 1.050; C -1.183 -2.097 1.979; H -3.441 -2.746 0.356; H -4.405 -1.491 -0.421; H -2.820 -1.929 -1.084; H -2.764 0.234 0.160; H -3.306 -0.564 1.617; H -1.538 -3.051 1.572; H -0.132 -2.214 2.231; H -1.743 -1.905 2.905; C 1.228 -0.237 -3.838; C 0.275 -0.989 -2.921; N -0.395 -0.149 -1.948; C -1.448 0.658 -2.523; H 1.693 -0.921 -4.551; H 0.716 0.538 -4.411; H 2.018 0.237 -3.253; H -0.480 -1.511 -3.528; H 0.831 -1.758 -2.382; H -1.910 1.295 -1.764; H -1.078 1.330 -3.307; H -2.239 0.036 -2.966"}}, {"species": "H2", "name": "hydrogen", "formula": "H2", "smiles": "[H][H]", "spin": "singlet"}, {"species": "Ta(NtBu)H(NEtMe)2", "name": "(tert-butylimido)bis(ethylmethylamido)hydridotantalum", "formula": "C10H26N3Ta", "spin": "singlet", "starts_relaxed": {"by the learned potential": 48, "by DFT, until clearly higher": 2}, "in_PBE0-D3(BJ)": {"bonds_to_the_centre": [{"ligand": "NtBu", "count": 1, "distances_Å": {"Ta–N": 1.76}, "bond_order": 2.1, "relaxed_force_constant_N_per_m": 758, "ligand's_intrinsic_charge_e": -0.38}, {"ligand": "H", "count": 1, "distances_Å": {"Ta–H": 1.798}, "bond_order": 0.77, "relaxed_force_constant_N_per_m": 180, "ligand's_intrinsic_charge_e": -0.34}, {"ligand": "NEtMe", "count": 2, "distances_Å": {"Ta–N": 1.982}, "bond_order": 1.0, "relaxed_force_constant_N_per_m": 341, "ligand's_intrinsic_charge_e": -0.28}], "angles_degrees": {"H–Ta–N": [105, 108], "N–Ta–N": [108, 109, 118]}, "centre's_charge_e": {"intrinsic": 1.26, "Bader": 2.42}, "dipole_moment_D": 2.88, "highest_filled_level_eV": -6.35, "orbital_gap_eV": 6.03, "zero_point_energy_kJ_per_mol": 928.3, "entropy_at_298_K_J_per_mol_K": 623, "strongest_harmonic_infrared_bands_[cm⁻¹,km/mol]": [[1349, 414], [1792, 238], [2998, 238], [3125, 138], [3132, 142]], "atoms_Å": "Ta 0.000 0.000 0.000; C 3.041 2.448 0.765; C 2.912 1.285 -0.218; C 3.949 0.211 0.111; C 3.125 1.791 -1.645; N 1.603 0.718 -0.109; H 4.029 2.909 0.695; H 2.286 3.206 0.551; H 2.895 2.099 1.788; H 3.794 -0.168 1.122; H 3.862 -0.625 -0.585; H 4.962 0.615 0.043; H 2.373 2.541 -1.894; H 4.116 2.237 -1.755; H 3.036 0.969 -2.357; H -1.121 1.255 -0.635; C 1.812 -3.159 -1.582; C 0.988 -2.002 -2.126; N -0.062 -1.557 -1.225; C -1.189 -2.466 -1.184; H 1.200 -4.042 -1.388; H 2.298 -2.869 -0.649; H 2.585 -3.446 -2.298; H 1.646 -1.156 -2.326; H 0.536 -2.288 -3.085; H -1.628 -2.586 -2.182; H -0.918 -3.461 -0.813; H -1.982 -2.084 -0.535; C -1.701 -2.339 2.620; C -1.735 -0.897 2.139; N -0.430 -0.303 1.903; C 0.336 -0.075 3.104; H -2.714 -2.728 2.736; H -1.201 -2.425 3.585; H -1.168 -2.970 1.906; H -2.290 -0.276 2.855; H -2.323 -0.840 1.210; H -0.231 0.536 3.819; H 0.609 -1.009 3.610; H 1.255 0.453 2.857"}}, {"species": "HNEtMe", "name": "ethylmethylamine", "formula": "C3H9N", "smiles": "CCNC", "spin": "singlet"}], "run_times": ["search over shapes, conformers and spins, with the learned potential OrbMol-v2, 4 runs (2 to 51 atoms): 10 to 1,245 s each on 4 vCPUs (AMD EPYC).", "PBE0-D3(BJ) relaxations and vibrations, in the DFT code (51 atoms): 1,061 s on 32 vCPUs (AMD EPYC).", "single points in four functionals, with PBE0's charges and bond orders, in the DFT code, 2 runs (51 to 53 atoms): 357 to 440 s each on 32 vCPUs (AMD EPYC).", "PBE0-D3(BJ) relaxations and vibrations, in the DFT code, 2 runs (2 to 13 atoms): 3 to 25 s each on 4 vCPUs (AMD EPYC).", "single points in four functionals, with PBE0's charges and bond orders, in the DFT code, 2 runs (2 to 13 atoms): 10 to 39 s each on 4 vCPUs (AMD EPYC).", "PBE0-D3(BJ) relaxations and vibrations, in the DFT code (40 atoms): 638 s on 16 vCPUs (AMD EPYC).", "single points in four functionals, with PBE0's charges and bond orders, in the DFT code (40 atoms): 247 s on 16 vCPUs (AMD EPYC).", "PBE0 single points without and with spin–orbit coupling, in the DFT code, 3 runs (40 to 53 atoms): 28 to 69 s each on 16 vCPUs (AMD EPYC).", "PBE0 single points without and with spin–orbit coupling, in the DFT code, 2 runs (2 to 13 atoms): 3 to 6 s each on 4 vCPUs (AMD EPYC).", "search for the saddle point, with the learned potential OrbMol-v2 (53 atoms): 3,996 s on 4 vCPUs (AMD EPYC).", "PBE0-D3(BJ) saddle search and vibrations, in the DFT code (53 atoms): 554 s on 32 vCPUs (AMD EPYC)."]}